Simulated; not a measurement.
{"property": "hyperfine couplings of a paramagnetic defect, as ESR and ENDOR would see them", "host": "hafnon, HfSiO₄", "formula": "HfSiO4", "defect": "a vacancy of Si", "symbol": "v_Si", "charge": 0, "spin_S": "1", "method": "Every coupling is calculated by DFT, and not measured, in the plane-wave PAW program VASP 6.6.1 (a patched build), with the tensors as in Szász, Hornos, Marsman and Gali (Phys. Rev. B 88, 075202). Each is under its method's name: the screened hybrid HSE06; DD-PBE0, an unscreened hybrid with a share of 1/ε∞ = 0.269 of exact exchange (with ε∞ from r²SCAN in our DFT code); the meta-GGA r²SCAN; or the GGA PBEsol. With less exact exchange a trapped carrier tends to spread further. The cell has 180 sites, on r²SCAN's lattice from our DFT code, with the Γ point alone, a cutoff of 400 eV and the PAW files Hf_sv, O and Si_GW. The starting structure and the spin came from an earlier search over sites, shapes and spins, in r²SCAN and HSE06 in our DFT code. HSE06 relaxed it at that spin, aiming at forces under 0.05 eV/Å. Each method was then made self-consistent at that one structure and spin, from HSE06's orbitals. The contact term includes VASP's perturbative term for the core's polarisation at O, which VASP finds with a GGA's potential in every method. It leaves out the frozen core's polarisation at Hf and Si. No quadrupole coupling is given for Hf, as the field gradient there depends too much on the PAW file or on spin–orbit coupling. The calculation is scalar-relativistic, with no spin–orbit coupling, and so has no g shift and no orbital term. It has no vibrations either. Nuclear spins, moments and abundances are from EasySpin's table, after Stone (IAEA INDC(NDS)-0658 and 0650).", "lab_check": "For nuclei other than transition-metal guests' own, the method passed its check against 73 measured couplings of 45 centres: HSE06's median error in a coupling's size was 7%, with 65 within 30%. DD-PBE0's was 7%, r²SCAN's 10% and PBEsol's 19%. HSE06's median error in 16 measured quadrupole couplings' sizes was 8%, and 58 of 71 centres had the point group of their source's model. Signs weren't checked, and many of the measured values were read from abstracts or from others' tables. Another 8 measured centres have no finished calculation.", "known_error": "In tests in HSE06 on a few centres, the largest coupling of the atom with the most spin changed by up to 7% in a cell twice as large (5 centres, in SiC, AlN, Si₃N₄ and HfO₂), by up to 3% with a higher cutoff and finer grids (9 centres), and by under 1% when relaxed further (10). In the first two of those tests, weaker couplings changed by up to 11% and 6%. All of those were at the Γ point. For five more centres in smaller cells of InGaZnO₄, In₂O₃ and ZnO, three of them at a mean-value point, the higher cutoff and finer grids changed none by over 4%. In narrower gaps the spin reaches further, and the errors are larger: for Se⁺ in Si, in PBEsol, 512 sites on a mesh changed the nearest Si's coupling by about 20%, and a weaker one by over a factor of two. Each PAW file was tested on a few small radicals or free ions, against all-electron X2C in PySCF in the same functional, with the coupling's operator by our own code. Each isotope below has VASP's error in a for the worst test with s-like spin, and for the worst with pure p or d spin, whose a comes from polarisation alone, where there was such a test. Those errors are percentages of the all-electron HSE06 value, and a positive one lies on the side away from zero. With p or d spin, much of r²SCAN's and PBEsol's difference from HSE06 in a is this error in the core's treatment, so b and the atoms' spins compare the functionals more fairly. The field gradients weren't tested in that way. Quadrupole couplings of B, Zn, Ga, Ge and In may be somewhat off. Searching 61 defects again, with three times the random moves, found a lower state at 7 of their 183 stable charges (4%).", "definitions": "Couplings are for H = S·A·I, with the state's whole spin S, and include the sign of the isotope's magnetic moment. The isotropic part a is the contact term. The axial part b is half of the dipolar principal value of largest size, so an axial tensor has a + 2b along its axis and a − b across it. At g = 2, 28.0 MHz splits a line by 1 mT. Vzz is the electric field gradient's principal value of largest size, and η is |Vxx − Vyy|/|Vzz|. In the methods other than HSE06, b and Vzz are from the principal values whose axes lie nearest to HSE06's. An atom's spin is the net spin, in electrons, of all the space that is nearer to it than to any other atom, so a vacancy's is shared among its neighbours. The parts by angular momentum are those within its PAW sphere, which misses much of a diffuse orbital and can take in some of a neighbour's. Places are in Å from the defect's middle. They and the axes are in the Cartesian frame of the primitive cell below. A small v is a vacancy.", "notes": ["The search met a lower state, at this charge or another, in which the host had rearranged further or another defect had formed. That state wasn't taken as a start.", "The search left doubts about this state, such as whether the rearranged host holds its carrier as much as the defect does, or whether it's the lowest.", "Another state, with S = 0, was relaxed too, and in HSE06 lies 0.11 eV above this one."], "structure_in_HSE06": {"in_words": "One O lies 0.99 Å from a 4-fold site of Si, with 1 O at 1.21 Å. A 3-fold site of O is empty, 1.24 Å from the O. A host's atom between the sites, with an empty site beside it, has sometimes just swung aside, with its bonds whole.", "atoms_as_element_x_y_z_spin": ["O 0.32 -0.24 -0.47 1.08", "O 0.86 -0.85 -1.37 0.77", "O -0.33 1.08 2.60 0.00", "Hf -0.33 2.51 0.89 0.00", "O -0.35 -2.18 0.73 0.06", "Hf -0.33 -1.17 2.42 0.00", "O -1.58 -0.97 -1.93 0.02", "O 0.88 2.32 -0.98 0.02", "O -1.50 2.26 -0.96 0.00", "O 3.01 0.24 -0.21 0.00", "O 1.74 -0.92 1.96 0.01", "O -2.39 -0.92 1.99 0.00"]}, "spin_on_all_atoms_by_element": {"HSE06": {"Hf": 0.01, "O": 1.99, "Si": 0.0}, "DD-PBE0": {"Hf": 0.01, "O": 1.99, "Si": 0.0}, "r²SCAN": {"Hf": 0.02, "O": 1.98, "Si": 0.0}, "PBEsol": {"Hf": 0.03, "O": 1.97, "Si": 0.0}}, "isotopes": {"¹⁷O": {"I": "5/2", "γ/2π_MHz/T": -5.774, "Q_barn": -0.0256, "natural_abundance_percent": 0.038, "tests_on_radicals": {"with s-like spin": {"all_electron_a_in_HSE06_MHz": -275, "VASP's_error_percent": {"HSE06": 3, "r²SCAN": 15, "PBEsol": 6}}, "with pure p spin": {"all_electron_a_in_HSE06_MHz": -58.8, "VASP's_error_percent": {"HSE06": 5, "r²SCAN": 69, "PBEsol": 19}}, "VASP's_error_in_b_in_HSE06_percent": 2}}, "¹⁷⁷Hf": {"I": "7/2", "γ/2π_MHz/T": 1.728, "Q_barn": 3.37, "natural_abundance_percent": 18.6, "tests_on_radicals": {"with pure d spin": "none", "with s-like spin": {"all_electron_a_in_HSE06_MHz": 511, "VASP's_error_percent": {"HSE06": 10, "r²SCAN": 10, "PBEsol": 12}}, "VASP's_error_in_b_in_HSE06_percent": -7}}, "²⁹Si": {"I": "1/2", "γ/2π_MHz/T": -8.465, "natural_abundance_percent": 4.6832, "tests_on_radicals": {"with s-like spin": {"all_electron_a_in_HSE06_MHz": -416, "VASP's_error_percent": {"HSE06": 1, "r²SCAN": -5, "PBEsol": 2}}, "with pure p spin": {"all_electron_a_in_HSE06_MHz": -145, "VASP's_error_percent": {"HSE06": 3, "r²SCAN": -15, "PBEsol": 8}}, "VASP's_error_in_b_in_HSE06_percent": -1}}}, "about_the_shells": "No symmetry was imposed on the runs. The approximate point group has those of the crystal's operations that keep the nearby atoms within 0.07 Å (0.2 Å in a flexible network, if its bonds match), and the main spins and their couplings within 15%, in HSE06 or on a mesh if one was run. Spins and tensors are averaged over it, since the supercell and its k-point often have less symmetry than the defect. Where they split like nuclei by more than that, the group found is too low. A shell is the nuclei of one element that lie about as far from the defect's middle and whose principal values match within about 5% of the largest, by symmetry or by chance. Its values are their mean, and its place, neighbours and axis are those of one of them. Only the defect's own atoms, those with the most spin and the most strongly coupled are given, and none that lies nearly as close to the defect's image in the next cell. The values are for one frozen structure, whose spin can be gathered on fewer atoms than ESR finds. A real centre that hops or tunnels between like distortions shows their average, and one on another of the host's sites may differ.", "approximate_point_group": "C1", "shells": [{"nucleus": "¹⁷O", "count": 1, "role": "the defect's own and the one with the most spin in HSE06", "place_Å": "0.32 -0.24 -0.47", "neighbours": "1 O at 1.21 Å", "spin_on_each_atom": {"HSE06": 1.078, "DD-PBE0": 1.084, "r²SCAN": 1.036, "PBEsol": 0.986}, "spin_in_its_sphere_in_HSE06": {"s": 0.017, "p": 0.916}, "isotropic_a_MHz": {"HSE06": -46.8, "DD-PBE0": -48.4, "r²SCAN": -66.1, "PBEsol": -20.9}, "core's_part_of_a_in_HSE06_MHz": 83.9, "axial_b_MHz": {"HSE06": 51.4, "DD-PBE0": 51.8, "r²SCAN": 49.5, "PBEsol": 45.4}, "principal_values_in_HSE06_MHz": [-102, -94.3, 56.1], "axis_of_b_in_HSE06": "-0.45 0.51 0.73", "quadrupole_coupling_eQVzz/h_MHz": {"HSE06": -8.26, "DD-PBE0": -8.2, "r²SCAN": -8.89, "PBEsol": -8.97}, "η_in_HSE06": 0.11}, {"nucleus": "¹⁷O", "count": 1, "place_Å": "0.86 -0.85 -1.37", "from_the_nearest_atom_with_the_most_spin_Å": 1.21, "neighbours": "1 O at 1.21 Å and 2 Hf at 2.39 to 2.64 Å", "spin_on_each_atom": {"HSE06": 0.765, "DD-PBE0": 0.768, "r²SCAN": 0.736, "PBEsol": 0.715}, "spin_in_its_sphere_in_HSE06": {"s": 0.012, "p": 0.613}, "isotropic_a_MHz": {"HSE06": -32.2, "DD-PBE0": -33.5, "r²SCAN": -43.1, "PBEsol": -11.6}, "core's_part_of_a_in_HSE06_MHz": 56.8, "axial_b_MHz": {"HSE06": 35.5, "DD-PBE0": 35.7, "r²SCAN": 33.9, "PBEsol": 31.2}, "principal_values_in_HSE06_MHz": [-73.7, -61.7, 38.7], "axis_of_b_in_HSE06": "-0.46 0.49 0.74", "quadrupole_coupling_eQVzz/h_MHz": {"HSE06": -10.6, "DD-PBE0": -10.6, "r²SCAN": -10.9, "PBEsol": -10.4}, "η_in_HSE06": 0.24}, {"nucleus": "¹⁷O", "count": 1, "place_Å": "-0.35 -2.18 0.73", "from_the_nearest_atom_with_the_most_spin_Å": 2.38, "neighbours": "2 Hf at 1.97 Å", "spin_on_each_atom": {"HSE06": 0.059, "DD-PBE0": 0.056, "r²SCAN": 0.082, "PBEsol": 0.094}, "spin_in_its_sphere_in_HSE06": {"s": 0.003, "p": 0.052}, "isotropic_a_MHz": {"HSE06": -9.18, "DD-PBE0": -9.0, "r²SCAN": -12.4, "PBEsol": -10.3}, "core's_part_of_a_in_HSE06_MHz": 4.08, "axial_b_MHz": {"HSE06": -4.88, "DD-PBE0": -4.69, "r²SCAN": -6.27, "PBEsol": -6.52}, "principal_values_in_HSE06_MHz": [-18.9, -4.74, -3.86], "axis_of_b_in_HSE06": "0.16 0.84 -0.52", "quadrupole_coupling_eQVzz/h_MHz": {"HSE06": -1.22, "DD-PBE0": -1.22, "r²SCAN": -1.19, "PBEsol": -1.11}, "η_in_HSE06": 0.21}, {"nucleus": "¹⁷⁷Hf", "count": 1, "place_Å": "3.13 -0.97 -2.10", "from_the_nearest_atom_with_the_most_spin_Å": 3.32, "neighbours": "8 O at 2.01 to 2.39 Å", "spin_on_each_atom": {"HSE06": 0.009, "DD-PBE0": 0.009, "r²SCAN": 0.009, "PBEsol": 0.012}, "spin_in_its_sphere_in_HSE06": {"p": 0.001, "d": 0.004}, "isotropic_a_MHz": {"HSE06": 5.34, "DD-PBE0": 5.31, "r²SCAN": 5.4, "PBEsol": 6.85}, "axial_b_MHz": {"HSE06": 1.45, "DD-PBE0": 1.44, "r²SCAN": 1.45, "PBEsol": 1.69}, "principal_values_in_HSE06_MHz": [8.24, 3.97, 3.82], "axis_of_b_in_HSE06": "0.98 -0.08 -0.19"}, {"nucleus": "¹⁷⁷Hf", "count": 1, "place_Å": "-0.33 -4.14 0.91", "from_the_nearest_atom_with_the_most_spin_Å": 4.19, "neighbours": "8 O at 1.97 to 2.36 Å", "spin_on_each_atom": {"HSE06": 0.003, "DD-PBE0": 0.003, "r²SCAN": 0.004, "PBEsol": 0.005}, "spin_in_its_sphere_in_HSE06": {"p": 0.001, "d": 0.003}, "isotropic_a_MHz": {"HSE06": 6.12, "DD-PBE0": 5.96, "r²SCAN": 7.74, "PBEsol": 8.35}, "axial_b_MHz": {"HSE06": 0.64, "DD-PBE0": 0.61, "r²SCAN": 0.8, "PBEsol": 0.92}, "principal_values_in_HSE06_MHz": [7.39, 5.51, 5.46], "axis_of_b_in_HSE06": "-0.06 1.00 -0.03"}, {"nucleus": "¹⁷O", "count": 1, "place_Å": "0.88 2.32 -0.98", "from_the_nearest_atom_with_the_most_spin_Å": 2.67, "neighbours": "1 Si at 1.64 Å and 2 Hf at 2.14 to 2.24 Å", "spin_on_each_atom": {"HSE06": 0.016, "DD-PBE0": 0.016, "r²SCAN": 0.021, "PBEsol": 0.024}, "spin_in_its_sphere_in_HSE06": {"s": 0.001, "p": 0.014}, "isotropic_a_MHz": {"HSE06": -2.46, "DD-PBE0": -2.44, "r²SCAN": -3.22, "PBEsol": -2.6}, "core's_part_of_a_in_HSE06_MHz": 1.19, "axial_b_MHz": {"HSE06": -1.77, "DD-PBE0": -1.73, "r²SCAN": -2.12, "PBEsol": -2.23}, "principal_values_in_HSE06_MHz": [-5.99, -0.7, -0.67], "axis_of_b_in_HSE06": "0.17 0.96 -0.21", "quadrupole_coupling_eQVzz/h_MHz": {"HSE06": -2.45, "DD-PBE0": -2.45, "r²SCAN": -2.25, "PBEsol": -2.18}, "η_in_HSE06": 0.78}, {"nucleus": "¹⁷O", "count": 1, "place_Å": "2.96 -2.17 -0.22", "from_the_nearest_atom_with_the_most_spin_Å": 3.28, "neighbours": "1 Si at 1.63 Å and 2 Hf at 2.15 to 2.23 Å", "spin_on_each_atom": {"HSE06": 0.012, "DD-PBE0": 0.012, "r²SCAN": 0.016, "PBEsol": 0.02}, "spin_in_its_sphere_in_HSE06": {"p": 0.01}, "isotropic_a_MHz": {"HSE06": -1.59, "DD-PBE0": -1.58, "r²SCAN": -2.17, "PBEsol": -1.55}, "core's_part_of_a_in_HSE06_MHz": 0.87, "axial_b_MHz": {"HSE06": -1.33, "DD-PBE0": -1.29, "r²SCAN": -1.64, "PBEsol": -1.78}, "principal_values_in_HSE06_MHz": [-4.25, -0.27, -0.25], "axis_of_b_in_HSE06": "0.85 -0.34 0.40", "quadrupole_coupling_eQVzz/h_MHz": {"HSE06": -2.61, "DD-PBE0": -2.62, "r²SCAN": -2.42, "PBEsol": -2.34}, "η_in_HSE06": 0.93}, {"nucleus": "²⁹Si", "count": 1, "place_Å": "-0.32 2.30 -2.09", "from_the_nearest_atom_with_the_most_spin_Å": 3.08, "neighbours": "4 O at 1.62 to 1.64 Å", "spin_on_each_atom": {"HSE06": 0.0, "DD-PBE0": 0.0, "r²SCAN": 0.0, "PBEsol": 0.0}, "isotropic_a_MHz": {"HSE06": 0.41, "DD-PBE0": 0.39, "r²SCAN": 0.56, "PBEsol": 0.57}, "axial_b_MHz": {"HSE06": -0.41, "DD-PBE0": -0.41, "r²SCAN": -0.4, "PBEsol": -0.38}, "principal_values_in_HSE06_MHz": [0.84, 0.79, -0.41], "axis_of_b_in_HSE06": "-0.24 0.87 -0.43"}], "zero_field_splitting": {"about": "It's for H = D(Sz² − S(S+1)/3) + E(Sx² − Sy²), and has only the electrons' magnetic dipole interaction, in one spin-polarised determinant. That leaves out spin–orbit coupling, which matters beside heavier atoms, or where two spins share one atom or a diatomic. It isn't corrected for spin contamination, which can change it by tens of per cent. A D or an E under about 150 MHz can be wholly the supercell's, and where E is near D/3, D's sign means little. Unless symmetry makes it zero, a small E beside a large D is rough, and is given only as a bound. It missed its check against 8 measured centres in diamond, SiC and h-BN: HSE06's median error in D's size was 42%, with 6 too large, and PBEsol's was 23%.", "D_MHz": {"HSE06": 55133, "DD-PBE0": 55903, "r²SCAN": 51703, "PBEsol": 42793}, "size_of_E_MHz": {"HSE06": "under 680", "DD-PBE0": "under 700", "r²SCAN": "under 600", "PBEsol": "under 490"}, "axis_in_HSE06": "-0.45 0.51 0.74"}, "agreement_between_methods": {"about": "Each is against HSE06. The overlap is 1 − Σ|s − s′|/Σ(|s| + |s′|) over all atoms, and is 1 where their spins are the same. The counts and the mean are over the shells above that have a principal value of 5 MHz or more in HSE06, and the mean is of the changes' sizes, in the principal value whose axis lies nearest to that of HSE06's largest. DD-PBE0 has nearly HSE06's share of exact exchange in this host, so their agreement is little test.", "DD-PBE0": {"overlap_of_the_atoms'_spins": 1.0, "shells_with_the_same_sign_of_a": "6 of 6", "same_strongest_shell": true, "mean_change_in_the_largest_principal_value_percent": 2}, "r²SCAN": {"overlap_of_the_atoms'_spins": 0.96, "shells_with_the_same_sign_of_a": "6 of 6", "same_strongest_shell": true, "mean_change_in_the_largest_principal_value_percent": 19}, "PBEsol": {"overlap_of_the_atoms'_spins": 0.93, "shells_with_the_same_sign_of_a": "6 of 6", "same_strongest_shell": true, "mean_change_in_the_largest_principal_value_percent": 28}}, "host_crystal": {"space_group": "I4_1/amd", "primitive_cell_Å": ["3.2906 3.2906 2.9854", "-3.2906 -3.2906 2.9854", "3.2906 -3.2906 -2.9854"], "supercell_matrix": [[3, 1, 1], [-1, 0, 2], [-2, -3, -2]], "nearest_image_Å": 13.7}, "run_times": ["a rough start in PBEsol or PBEsol+U, an HSE06 relaxation, and the couplings in HSE06 and then in the three other methods, in VASP (179 atoms): 22,983 s on 16 vCPUs (AMD EPYC).", "a rough start in PBEsol or PBEsol+U and an HSE06 relaxation of the other state, in VASP (179 atoms): 6,734 s on 16 vCPUs (Intel Xeon)."]}